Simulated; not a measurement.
{"formula": "Pd9Cu2Sn", "space_group": "P4/mmm", "property": "plasma frequency and Fermi velocity", "method": {"name": "r²SCAN", "program": "The DFT code and BoltzTraP2 26.3.1", "known_error": "In our tests on 28 metals, its plasma frequencies missed the measured ones by 13% in the median and were mostly too high, most of all in the magnets Fe and FeSn, at 1.7 and 2.6 times the measured."}, "notes": ["BoltzTraP2 interpolated the bands from 13536 irreducible k-points. The sums over the Fermi surface are at 300 K, without spin–orbit coupling. The plasma frequency is Drude's, unscreened. All electrons are taken to have one mean free path λ, which isn't calculated. Correlations that make electrons heavier are left out."], "values": {"plasma_frequency_eV": 3.62, "rms_fermi_velocity_1e5_m_per_s": 2.91, "resistivity_times_mean_free_path_1e-16_ohm_m2": 13.6, "lowest_plasma_frequency_eV": 3.06, "highest_plasma_frequency_eV": 3.87, "resistivity_times_mean_free_path_along_best_axis_1e-16_ohm_m2": 11.8, "resistivity_times_mean_free_path_along_worst_axis_1e-16_ohm_m2": 19.2}, "structure": {"cell": {"a": 3.949, "c": 11.365}, "sites": [["Pd", "1a", 0, 0, 0], ["Pd", "2e", 0, 0.5, 0.5], ["Pd", "2g", 0, 0, 0.3385], ["Pd", "4i", 0, 0.5, 0.1755], ["Cu", "2h", 0.5, 0.5, 0.339], ["Sn", "1c", 0.5, 0.5, 0]], "relaxed_in": "r²SCAN", "starting_structure": "a calculated one from the Alexandria database"}, "ground_state": {"method": "r²SCAN", "program": "dft", "energy_above_hull_meV_per_atom": 31, "magnetic_order": "none"}, "notes_on_the_results": {"notes": ["The plasma frequency is 3.87 eV in the ab plane and 3.06 along c, with a root mean square of 3.62. On their own k-mesh, these sums have 0.87 states per eV and atom at the Fermi level.", "The resistivity times λ is 11.8 × 10⁻¹⁶ Ω m² in the ab plane and 19.2 along c, with a harmonic mean of 13.6."]}, "run_times": {"this_property": ["r²SCAN single point with band energies (12 atoms, 256 k-points, bands at 56 k-points): 31 s on 4 vCPUs (Intel Xeon).", "r²SCAN single point with band energies, 38 runs (12 atoms, 256 k-points): from 7 s (bands at 126 k-points) to 47 s (bands at 320 k-points) on 16 vCPUs, summing to 16 min.", "BoltzTraP2, band interpolation and Boltzmann transport, 5 runs (12 atoms, 9 bands): from 5 s (126 irreducible k-points) to 29 s (1,836 irreducible k-points) on 4 vCPUs (AMD EPYC), summing to 56 s.", "BoltzTraP2, band interpolation and Boltzmann transport, 2 runs (12 atoms, 9 bands): 1.8 min (4,908 irreducible k-points) and 17 min (13,536 irreducible k-points) on 32 vCPUs (AMD EPYC).", "Together these used 14 vCPU-hours."]}}